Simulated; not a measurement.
{"formula": "Sc3Se2S2", "space_group": "C2/m", "property": "surface energy and work function", "of": {"face": "(2 0 1)", "termination": "Se, with Sc at 0.58 Å beneath it as cut"}, "method": {"name": "r²SCAN on a slab", "program": "dft", "known_error": "In our r²SCAN tests, work functions were 0.2 eV too low on average and up to 0.7 (37 faces of 16 crystals), and five elements' mean surface energies within 21% of measurement; compounds' are untested."}, "notes": ["The surface stress is rough: in our test on one face of a metal, it went from 0.8 to 1.9 N/m with the mesh and the thickness.", "The cut breaks 5.5 Sc–S (2.63 Å) and 5.5 Sc–Se (2.67 Å) bonds per nm², for the two new faces together.", "The slab is bare and stoichiometric. A learned potential (PET-OMat) chose its cut and starting positions, from which r²SCAN relaxed it. A reconstruction may have been missed, and no other thickness was tried."], "values": {"surface_energy_J_per_m2": 0.57, "work_function_eV": 4.06, "tensile_surface_stress_averaged_over_directions_N_per_m": 1.2, "outer_atoms_move_out_from_slab_middle_A": {"Se": 0.02}}, "structure": {"cell": {"a": 12.345, "b": 3.723, "c": 6.575, "beta": 99.48}, "sites": [["Sc", "2a", 0, 0, 0], ["Sc", "4i", 0.2448, 0, 0.7498], ["Se", "4i", 0.1234, 0, 0.3737], ["S", "4i", 0.3726, 0, 0.1114]], "relaxed_in": "r²SCAN", "starting_structure": "a calculated one from the Alexandria database", "slab": {"atoms": 28, "thickness_A": 16.5, "surface_cell": {"a": 3.72, "b": 9.91, "gamma": 100.8}}}, "ground_state": {"method": "r²SCAN", "program": "dft", "energy_above_hull_meV_per_atom": 3, "magnetic_order": "none"}, "run_times": {"this_property": ["The learned potential PET-OMat, first guess at the structure, which DFT may not use (7 atoms): 11 s on 4 vCPUs (AMD EPYC).", "The learned potential PET-OMat, screening and relaxations of candidate slabs, 3 runs (at most 112 atoms): from 48 s (1 face) to 2.1 min (16 faces) on 16 vCPUs (AMD EPYC), summing to 3.8 min.", "r²SCAN relaxation in a fixed cell, 3 runs (cell with vacuum): from 22 s (14 atoms, 60 k-points, 4 steps) to 70 s (42 atoms, 25 k-points, 6 steps) on 16 vCPUs, summing to 2.6 min.", "r²SCAN single point, 6 runs: from 19 s (14 atoms, 135 k-points, cell with vacuum) to 77 s (42 atoms, 64 k-points, cell with vacuum) on 16 vCPUs, summing to 4.5 min.", "Together these used 2.9 vCPU-hours.", "These runs were for 3 cuts of its faces together."]}}